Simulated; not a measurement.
{"formula": "AgAlO2", "space_group": "P6_3/mmc", "property": "shifts of the vibrations at Γ with pressure", "method": {"name": "harmonic modes at Γ, from force constants by perturbation theory in r²SCAN, in cells with 2% less and more volume, with the shape and atoms relaxed", "program": "The DFT code, with our own scripts for the modes and their slopes", "known_error": "In our tests on 14 insulators without moments, half of 62 measured slopes, all under 10 cm⁻¹ per GPa, were met within 0.4, and nine in ten within 1.1."}, "notes": ["A Grüneisen parameter is −d ln ν/d ln V, and a slope is that times the frequency over the bulk modulus, both at zero pressure and 0 K.", "Under 50 cm⁻¹ neither a Grüneisen parameter nor a slope counts as a value, since a small error in the forces can change them much.", "In our tests, two codes' Grüneisen parameters differed by up to 0.15 for lines above 170 cm⁻¹, and mostly by up to 0.4 for those from 90 to 150, and none under 90 was compared. For a line near 90 cm⁻¹ that pressure softens fast, they were −5.9 and −4.4.", "Polar modes are taken at their transverse frequencies.", "The remaining notes are on the crystal's structure and ground state.", "r²SCAN puts Cu's and Ag's filled d levels too high, so such a compound's gap is typically 0.8 to 1.5 eV too narrow, and can close."], "structure": {"cell": {"a": 2.88, "c": 12.26}, "sites": [["Ag", "2c", "1/3", "2/3", 0.25], ["Al", "2a", 0, 0, 0], ["O", "4f", "1/3", "2/3", 0.0779]], "relaxed_in": "r²SCAN", "starting_structure": "a measured one from the Crystallography Open Database"}, "values": {"highest_mode_slope_cm-1_per_GPa": 4.8, "highest_mode_gruneisen_parameter": 1.03, "least_gruneisen_parameter_of_modes_from_50_cm-1": -1.2, "modes": [{"frequency_cm-1": 48, "symmetry": "E2u", "allowed_in": "neither Raman nor infrared", "gruneisen_parameter": null, "slope_cm-1_per_GPa": null, "kinetic_energy_and_motion": "O 53%, Al 47%"}, {"frequency_cm-1": 57, "symmetry": "E2g", "allowed_in": "Raman", "gruneisen_parameter": -1.1, "slope_cm-1_per_GPa": -0.4, "kinetic_energy_and_motion": "Ag 100%"}, {"frequency_cm-1": 96, "symmetry": "E1u", "allowed_in": "infrared", "gruneisen_parameter": -1.2, "slope_cm-1_per_GPa": -0.7, "kinetic_energy_and_motion": "Ag 35%, Al 32%, O 32%"}, {"frequency_cm-1": 196, "symmetry": "B1g", "allowed_in": "neither Raman nor infrared", "gruneisen_parameter": 1.4, "slope_cm-1_per_GPa": 1.6, "kinetic_energy_and_motion": "Ag 96%"}, {"frequency_cm-1": 296, "symmetry": "B2u", "allowed_in": "neither Raman nor infrared", "gruneisen_parameter": 1.74, "slope_cm-1_per_GPa": 3.0, "kinetic_energy_and_motion": "Al 56%, O 44%"}, {"frequency_cm-1": 374, "symmetry": "A2u", "allowed_in": "infrared", "gruneisen_parameter": 1.78, "slope_cm-1_per_GPa": 3.9, "kinetic_energy_and_motion": "Al 36%, Ag 35%, O 29%"}, {"frequency_cm-1": 414, "symmetry": "E1g", "allowed_in": "Raman", "gruneisen_parameter": 1.16, "slope_cm-1_per_GPa": 2.8, "kinetic_energy_and_motion": "O 100%; stretches Al–O"}, {"frequency_cm-1": 421, "symmetry": "E2g", "allowed_in": "Raman", "gruneisen_parameter": 1.14, "slope_cm-1_per_GPa": 2.8, "kinetic_energy_and_motion": "O 100%; stretches Al–O"}, {"frequency_cm-1": 477, "symmetry": "E2u", "allowed_in": "neither Raman nor infrared", "gruneisen_parameter": 1.91, "slope_cm-1_per_GPa": 5.3, "kinetic_energy_and_motion": "Al 53%, O 47%; stretches Al–O"}, {"frequency_cm-1": 481, "symmetry": "E1u", "allowed_in": "infrared", "gruneisen_parameter": 1.88, "slope_cm-1_per_GPa": 5.3, "kinetic_energy_and_motion": "Al 51%, O 49%; stretches Al–O"}, {"frequency_cm-1": 655, "symmetry": "A2u", "allowed_in": "infrared", "gruneisen_parameter": 1.18, "slope_cm-1_per_GPa": 4.5, "kinetic_energy_and_motion": "O 52%, Al 48%; stretches Al–O"}, {"frequency_cm-1": 712, "symmetry": "A1g", "allowed_in": "Raman", "gruneisen_parameter": 1.18, "slope_cm-1_per_GPa": 4.9, "kinetic_energy_and_motion": "O 100%"}, {"frequency_cm-1": 740, "symmetry": "B1g", "allowed_in": "neither Raman nor infrared", "gruneisen_parameter": 1.2, "slope_cm-1_per_GPa": 5.2, "kinetic_energy_and_motion": "O 96%"}, {"frequency_cm-1": 807, "symmetry": "B2u", "allowed_in": "neither Raman nor infrared", "gruneisen_parameter": 1.03, "slope_cm-1_per_GPa": 4.8, "kinetic_energy_and_motion": "O 56%, Al 44%; stretches Al–O"}], "bulk_modulus_GPa": 172, "percent_change_of_axes_for_1_percent_of_volume": {"a": 0.38, "c": 0.24}}, "ground_state": {"method": "r²SCAN", "program": "dft", "energy_above_hull_meV_per_atom": 0, "magnetic_order": "none"}, "notes_on_the_results": {"notes": ["A separate calculation of its harmonic spectrum, by frozen waves, found no imaginary mode at its own wavevectors."]}, "run_times": {"this_property": ["r²SCAN relaxation in a fixed cell, 5 runs (8 atoms, 507 k-points): from 10 s (1 step) to 20 s (3 steps) on 4 vCPUs (AMD EPYC), summing to 66 s.", "r²SCAN DFPT Γ-point phonons with their ground state, 3 runs (8 atoms, 300 k-points): 17 to 33 s each on 16 vCPUs (AMD EPYC), summing to 69 s.", "Together these used 23 vCPU-minutes."]}}